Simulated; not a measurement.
{"formula": "LiNpVO6", "space_group": "P-1", "property": "electric field gradients and quadrupole couplings", "method": {"name": "r²SCAN+U (U = 1 eV on Np and 1 eV on V)", "program": "dft", "known_error": "In our tests on 74 crystals, none a known magnet or with a U, 83 quadrupole couplings lay typically 10% from the measured ones, but small ones can be far off, and in four salts with nearly degenerate d orbitals Fe's Mössbauer splittings were mostly 1.6 to 3 times too large."}, "notes": ["The gradients are for atoms at rest. Vzz is the tensor's principal value of largest size. A coupling is the size of eQVzz/h, for the isotope's tabulated quadrupole moment Q (Stone, IAEA, INDC(NDS)-0833, 2021). A site's number counts its element's sites in the structure's order.", "Spin–orbit coupling is left out, which can move the gradients at and beside Np. In our tests it moved some heavy elements' by next to nothing, and Bi's in Bi₂Se₃ by over half.", "The gradients are those of the magnetic state, whose order, uneven filling of the orbitals or slight distortion can give a site a gradient or an asymmetry that the structure's symmetry forbids. Where it makes a site's atoms differ, the largest is given. An NQR line leaves out the hyperfine field of that order, which would split it.", "The remaining notes are on the crystal's structure and ground state.", "The ground state's moments on neptunium are the spins alone, without the orbital moments that spin–orbit coupling brings. The real moments on neptunium, and their order, may be quite different, or they may vanish.", "With spin–orbit coupling a gap in r²SCAN+U is usually too narrow, so it needn't be nearer the real one than the gap without.", "r²SCAN+U can choose the wrong magnetic order, or give one to a crystal that really has none."], "caution": "Some of these results are doubtful; see the notes after them.", "values": {"sites": {"Li": {"Vzz_1e21_V_per_m2": -0.07, "asymmetry": 0.3, "isotope": "7Li", "quadrupole_coupling_size_MHz": 0.068, "highest_NQR_line_MHz": 0.034}, "Np1": {"Vzz_1e21_V_per_m2": null}, "Np2": {"Vzz_1e21_V_per_m2": null}, "V": {"Vzz_1e21_V_per_m2": 1.38, "asymmetry": 0.25, "Vzz_axis": "towards a neighbouring O", "isotope": "51V", "quadrupole_coupling_size_MHz": 1.74, "highest_NQR_line_MHz": 0.37}, "O1": {"Vzz_1e21_V_per_m2": 2.21, "asymmetry": 0.24, "isotope": "17O", "quadrupole_coupling_size_MHz": 1.37, "highest_NQR_line_MHz": 0.406}, "O2": {"Vzz_1e21_V_per_m2": 3.3, "asymmetry": 0.27, "isotope": "17O", "quadrupole_coupling_size_MHz": 2.04, "highest_NQR_line_MHz": 0.604}, "O3": {"Vzz_1e21_V_per_m2": 2.13, "asymmetry": 0.28, "isotope": "17O", "quadrupole_coupling_size_MHz": 1.32, "highest_NQR_line_MHz": 0.39}, "O4": {"Vzz_1e21_V_per_m2": 2.48, "asymmetry": 0.99, "isotope": "17O", "quadrupole_coupling_size_MHz": 1.53, "highest_NQR_line_MHz": 0.406}, "O5": {"Vzz_1e21_V_per_m2": 2.9, "asymmetry": 0.18, "isotope": "17O", "quadrupole_coupling_size_MHz": 1.79, "highest_NQR_line_MHz": 0.534}, "O6": {"Vzz_1e21_V_per_m2": 3.24, "asymmetry": 0.54, "isotope": "17O", "quadrupole_coupling_size_MHz": 2.01, "highest_NQR_line_MHz": 0.573}}}, "structure": {"cell": {"a": 5.067, "b": 5.342, "c": 10.015, "alpha": 89.05, "beta": 83.16, "gamma": 75.21}, "sites": [["Li", "2i", 0.0443, 0.56, 0.2267], ["Np", "1a", 0, 0, 0], ["Np", "1h", 0.5, 0.5, 0.5], ["V", "2i", 0.4114, 0.9829, 0.2565], ["O", "2i", 0.1762, 0.1786, 0.1636], ["O", "2i", 0.1848, 0.5089, 0.6008], ["O", "2i", 0.2373, 0.7018, 0.0279], ["O", "2i", 0.2901, 0.7329, 0.3286], ["O", "2i", 0.2733, 0.1382, 0.8371], ["O", "2i", 0.4611, 0.1641, 0.3818]], "relaxed_in": "r²SCAN+U (U = 1 eV on Np and 1 eV on V)", "starting_structure": "a guess, made by putting other elements into another crystal's structure, and relaxing or resizing it with learned potentials"}, "ground_state": {"method": "r²SCAN+U", "program": "dft", "energy_above_hull_meV_per_atom": 0, "magnetic_order": "ferromagnetic", "kind_of_order_is_decided_in_this_method": false}, "notes_on_the_results": {"notes": ["In 10²¹ V/m², Vzz comes out as +106 (asymmetry 0.11) at Np1 and +100 (asymmetry 0.52) at Np2. That isn't given as a value, since the f shell may be partly filled, and this calculation can't be relied on for which of its orbitals are filled.", "By Löwdin's projections, V's d orbitals hold 3.22 electrons, and dxy + dx²−y² − (dxz + dyz)/2 − dz² is 0.00, with z along the axis of Vzz. These counts move charge from anions to cations, so they compare only between sites with like neighbours, and to about 0.03 electron. A positive imbalance makes Vzz more positive, but uneven p orbitals, which aren't counted, often outweigh it.", "Where the asymmetry is near 1, Vzz's sign and axis say little.", "The remaining notes are on the crystal's structure and ground state.", "The magnetic order is undecided, since the lowest states are too close to rank with confidence.", "The gap depends on the order: in r²SCAN+U and on the same k-points, another state, with opposed spins and no net moment, has a gap that is 0.09 eV wider.", "The electrons with a U may settle in several states, and this is the lowest that a search found in this cell."]}, "run_times": {"this_property": ["r²SCAN+U single point with electric field gradients (18 atoms, 160 k-points, spin-polarised): 27 s on 16 vCPUs (AMD EPYC).", "r²SCAN+U single point (18 atoms, 160 k-points, spin-polarised): 60 s on 16 vCPUs (Intel Xeon).", "Together these used 23 vCPU-minutes."]}}